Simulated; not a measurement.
{"formula": "Cu2HgSnTeSe3", "space_group": "Cm", "property": "quasiparticle band gap", "method": {"name": "G₀W₀ from HSE06 with the DFT code's correction for the incomplete basis, without phonons or spin–orbit coupling", "program": "The DFT code, with the basis correction from", "known_error": "In our tests on 40 compounds of Cu, G₀W₀ from HSE06 with the basis correction and the self-energy's diagonal alone missed 27 measured band gaps by 0.2 eV on average (by 5% in the median) and by 0.9 at worst, and was too wide in 20 and too narrow in 7. It lay from 0.15 eV above to 0.96 eV above the 13 measured optical gaps, which excitons can lower, and differed from them by 14% in the median. Spin–orbit coupling was included in 1 of those tests. So narrow a gap in HSE06 may give a larger error."}, "notes": ["Spin–orbit coupling on Hg, Sn and Te can narrow the gap by tenths of an eV or more where their p or d states form a band edge, above all a degenerate one.", "The remaining notes are on the crystal's structure and ground state.", "r²SCAN+rVV10 puts Cu's and Ag's filled d levels too high, so such a compound's gap is typically 0.6 to 1.1 eV too narrow, and can close."], "caution": "Some of these results are doubtful; see the notes after them.", "values": {"band_gap_eV": 0.37, "gap_type": "direct", "valence_top_at": "Γ", "conduction_bottom_at": "Γ", "least_direct_gap_eV": 0.37, "numerical_error_eV": 0.25, "quasiparticle_weight_at_valence_top": 0.71, "quasiparticle_weight_at_conduction_bottom": 0.74, "gap_between_the_same_states_in_HSE06_eV": 0.29, "gap_between_the_same_states_with_bare_exchange_eV": 5.9, "band_gap_with_spin_orbit_eV": null}, "structure": {"cell": {"a": 8.395, "b": 8.381, "c": 7.148, "beta": 125.47}, "sites": [["Cu", "4b", 0, 0.2364, 0], ["Hg", "2a", 0.4913, 0, 0.4813], ["Sn", "2a", 0.9774, 0, 0.4819], ["Te", "2a", 0.381, 0, 0.7805], ["Se", "2a", 0.8843, 0, 0.7687], ["Se", "4b", 0.3508, 0.2574, 0.2052]], "relaxed_in": "r²SCAN+rVV10", "starting_structure": "a calculated one from the Open Quantum Materials Database"}, "ground_state": {"method": "r²SCAN+rVV10", "program": "dft", "energy_above_hull_meV_per_atom": 30, "band_gap_eV": 0.0, "band_gap_with_spin_orbit_eV": 0.0, "magnetic_order": "none"}, "notes_on_the_results": {"notes": ["On 64 k-points, with the screening and the empty bands cut off at 100 eV, G₀W₀'s gap is an unconverged 0.11 eV between the final edge states. Extrapolating the mesh, from 32 and 64 points, changes that by +0.05 eV. The DFT code's own correction for the incomplete basis, taken from two further runs on that finer mesh, one without it and one with it and with the program's own choice of bands and screening cutoff, changes it by +0.21 eV. The numerical error is about ±0.25 eV, mostly from the basis. The basis's share of that error isn't measured for this crystal, but is taken as 40% of the correction, and at least 0.25 eV.", "A gap as narrow as HSE06's screens too strongly, and one step of GW from it is unreliable.", "The compact d levels of Cu converge very slowly with the basis in GW, so where they form a band edge, the gap rests on the DFT code's correction for that basis, and may be off by a few tenths of an eV.", "The gap with spin–orbit coupling isn't given. The coupling's effect is taken from r²SCAN's band edges, and without a hybrid the crystal has hardly any gap.", "As is usual, this G₀W₀ takes only the self-energy's diagonal, and linearises the quasiparticle equation. The weights Z are from the runs without the basis correction.", "The DFT code gives the quasiparticle levels and their correction for the basis, and our own scripts extrapolate them in k-points and interpolate them onto a denser mesh of k-points."]}, "run_times": {"this_property": ["G₀W₀@HSE06 quasiparticle energies with their ground state (8 atoms, 32 k-points, 533 bands, 100 eV screening cutoff): 42 s on 16 vCPUs (AMD EPYC).", "G₀W₀@HSE06 quasiparticle energies with their ground state (8 atoms, 4×4×4 k-mesh, 533 bands, 100 eV screening cutoff): 71 s on 60 vCPUs (AMD EPYC).", "r²SCAN+rVV10 single point with band energies (8 atoms, 245 k-points, bands at 22 k-points): 25 s on 4 vCPUs (Intel Xeon 6975P-C).", "G₀W₀@HSE06 quasiparticle energies without the basis correction, with their ground state (8 atoms, 4×4×4 k-mesh, 533 bands, 100 eV screening cutoff): 6.3 min on 4 vCPUs (Intel Xeon).", "G₀W₀@HSE06 quasiparticle energies with the basis correction, with their ground state (8 atoms, 4×4×4 k-mesh, 345 bands, 100 eV screening cutoff): 4.8 min on 4 vCPUs (Intel Xeon).", "r²SCAN single point (8 atoms, 48 k-points): 12 s on 4 vCPUs (AMD EPYC).", "r²SCAN single point (8 atoms, 420 k-points): 24 s on 16 vCPUs (AMD EPYC).", "r²SCAN single point with band energies (8 atoms, 245 k-points, bands at 334 k-points): 37 s on 16 vCPUs (AMD EPYC).", "r²SCAN single point with band energies, 2 runs (8 atoms, 245 k-points): 28 s (bands at 15 k-points) and 28 s (bands at 10 k-points) on 4 vCPUs (AMD EPYC).", "Together these used 2.5 vCPU-hours."]}}